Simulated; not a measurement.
{"formula": "Al3H7S", "space_group": "P3m1", "property": "relaxed structure and formation energy", "method": {"name": "r²SCAN+rVV10", "program": "dft", "known_error": "On layered crystals in our tests, it missed measured formation enthalpies by 0.08 eV per atom and volumes by 1.9% on average. Its competing phases and elements may have used any of our builds. Put on one zero, their energies agreed within 0.13 meV per atom in nine of ten, but about one magnetic run in fifty ended in another state."}, "notes": ["A learned potential took the relaxation's first steps, and DFT finished it. No distortion of lower symmetry was looked for, except any that an order of spins or orbitals brings, so the crystal may be unstable against one.", "The hull is built from a list of measured and predicted phases of these elements, in the same method. Most of those were relaxed by a learned potential and then loosely by DFT, which in a few left the potential's cell as it was.", "The formation energy leaves out zero-point energy, which matters with so much hydrogen.", "A label such as H1 counts that element's sites, in the structure's order.", "The formation energy is relative to fcc Al, H₂ molecules and orthorhombic S₈.", "Our list of phases has no other structure of this formula, so none was compared.", "The gap in r²SCAN+rVV10 is typically 20 to 30% too narrow, by our tests."], "values": {"formation_energy_eV_per_atom": -0.185, "energy_above_hull_meV_per_atom": 73, "cohesive_energy_eV_per_atom": 2.97, "band_gap_eV": 4.19, "gap_is_direct": false, "least_direct_gap_eV": 4.21, "density_g_per_cm3": 1.37, "volume_Å3_per_atom": 13.2, "magnetic_order": "none", "dimensions_of_bonding": 2, "is_polar": true, "nearest_neighbours_Å": {"Al–H": 1.69, "Al–S": 2.3}, "neighbours": {"Al": "5 H (2 at 1.69, 2 at 1.76 and 1 at 1.95 Å) and 1 S at 2.30 Å [AlH₅S octahedron, uneven bonds, angles 78 to 98°]", "H1": "3 Al at 1.95 Å", "H2": "2 Al at 1.76 Å (104° apart)", "H3": "2 Al at 1.69 Å (112° apart)", "S": "3 Al at 2.30 Å"}, "shortest_distances_of_other_pairs_Å": {"Al–Al": 2.77}, "lowest_mixture_of_other_formulas": [{"formula": "AlH3", "space_group": "R-3c", "share_of_atoms": 0.849, "formation_energy_eV_per_atom": -0.079, "structure_is_from": "the Materials Project"}, {"formula": "Al2S3", "space_group": "I4_1/amd", "share_of_atoms": 0.151, "formation_energy_eV_per_atom": -1.26, "structure_is_from": "the Materials Project"}], "energy_above_that_mixture_meV_per_atom": 73}, "structure": {"cell": {"a": 5.569, "c": 5.407}, "sites": [["Al", "3d", 0.1674, 0.8326, 0], ["H", "1a", 0, 0, 0.2037], ["H", "3d", 0.4762, 0.5238, 0.1684], ["H", "3d", 0.8533, 0.1467, 0.8665], ["S", "1b", "1/3", "2/3", 0.6946]], "relaxed_in": "r²SCAN+rVV10", "before_relaxation": {"source": "a calculated one from the Alexandria database", "space_group": "P3m1", "cell": {"a": 5.581, "c": 5.439}, "sites": [["Al", "3d", 0.1674, 0.8326, 0], ["H", "1a", 0, 0, 0.2035], ["H", "3d", 0.4763, 0.5237, 0.1709], ["H", "3d", 0.8527, 0.1473, 0.8638], ["S", "1b", "1/3", "2/3", 0.6947]]}}, "notes_on_the_results": {"notes": ["Through its 5 H and 1 S, Al shares edges with 4 Al.", "The strongest bonds, judged by their lengths, form layers, and the shortest contact between those is H–S at 3.16 Å.", "No moments survive from a start with parallel spins.", "The band gap is indirect, from K to a point near k = (0.33, 0.33, 0.28). The least direct gap lies at a point near k = (0.33, 0.33, 0.14). Here k is in the reciprocal axes of the conventional cell."]}, "run_times": {"relaxation_and_ground_state": ["The learned potential PET-MAD, first guess at the structure, which DFT may not use (11 atoms): 8 s on 4 vCPUs (Intel Xeon).", "r²SCAN+rVV10 single point (11 atoms, 4×4×4 k-mesh, spin-polarised): 12 s on 4 vCPUs (Intel Xeon).", "r²SCAN+rVV10 relaxation (11 atoms, 4×4×4 k-mesh, 8 steps): 7 s on 4 vCPUs (AMD EPYC).", "r²SCAN+rVV10 relaxation (11 atoms, 336 k-points, 2 steps): 6 s on 16 vCPUs (Intel Xeon).", "r²SCAN+rVV10 single point with band energies, 2 runs (11 atoms, 80 k-points): 7 s (bands at 25 k-points) and 8 s (bands at 76 k-points) on 4 vCPUs.", "Together these used 4.4 vCPU-minutes."]}}